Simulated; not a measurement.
{"title": "GeH₂* → Ge* + H₂(g), bridging neighbouring atoms of two dimers in one row (Si and Si) on Si(001)-2×1", "sort": "elimination from an adsorbed fragment", "process": "epitaxy on Si from the vapour, or its doping, pretreatment or contamination", "equation": "GeH₂* → Ge* + H₂(g)", "surface": "Si(001)-2×1: rows of dimers, eight to a cell. It is clean but for the reacting site. The site is neighbouring atoms of two dimers in one row (Si and Si), which the group bridges. In the equation, * marks a group on the surface.", "series": [{"series": "elimination from an adsorbed fragment, as the reaction changes (crystal: Si; face: (001)-2×1; cover of the other sites: none; bridging neighbouring atoms of two dimers in one row (Si and Si))", "what_changes": "the reaction", "here": "GeH₂* → Ge* + H₂(g)"}, {"series": "elimination from an adsorbed fragment, as the site changes (reaction: GeH₂* → Ge* + H₂(g); crystal: Si; face: (001)-2×1; cover of the other sites: none)", "what_changes": "the site", "here": "bridging neighbouring atoms of two dimers in one row (Si and Si)"}, {"series": "elimination from an adsorbed fragment, as the crystal changes (reaction: GeH₂* → Ge* + H₂(g); face: (001)-2×1; cover of the other sites: none; site: neighbouring atoms of two dimers in one row, bridged)", "what_changes": "the crystal", "here": "Si, bridging neighbouring atoms of two dimers in one row (Si and Si)"}, {"series": "elimination from an adsorbed fragment, as the cover of the other sites changes (reaction: GeH₂* → Ge* + H₂(g); crystal: Si; face: (001)-2×1; bridging neighbouring atoms of two dimers in one row (Si and Si))", "what_changes": "the cover of the other sites", "here": "none"}, {"series": "elimination from an adsorbed fragment, as the top layers change (reaction: GeH₂* → Ge* + H₂(g); crystal: Si; face: (001)-2×1; cover of the other sites: none; site: neighbouring atoms of two dimers in one row, bridged)", "what_changes": "the top layers", "here": "the crystal's own, bridging neighbouring atoms of two dimers in one row (Si and Si)"}], "method": {"slab": "The slab has 7 atomic layers, and was built at the bulk's r²SCAN+rVV10 lattice constants. Its lowest two layers are held, as is the underside's ending of H. The top's reconstruction and cover were chosen, and weren't tested against others. For this record DFT relaxed all but the 64 held atoms of the slab's 147 (GeSi₁₁₂H₃₄), in a periodic cell of 15.37 by 15.37 Å at 90° (2.36 nm²) that is 25 Å high.", "dft": "Plane-wave PAW DFT in our DFT code, with a cutoff of 510 eV (around which the plane waves fade out), the single k-point (0.25, 0.25), Gaussian smearing of 0.02 eV and a dipole correction. Each gas is one molecule in a box, at the same cutoff. Structures were converged on r²SCAN+rVV10's own forces, to 0.03 eV/Å unless a doubt says otherwise, by our optimiser, in which a learned potential only chooses the next point. Each energy is then a single point with a search for lower electronic states, magnetic ones included. The values in HSE06-D3(BJ), rev-vdW-DF2 and RPBE are such single points on r²SCAN+rVV10's structures, and not those methods' own minima or saddles. RPBE has no dispersion term, so can put a state that dispersion binds, as it does a large adsorbed molecule, far too high.", "search": "Paths were searched with the potential PET-MAD (PET-MAD-S 1.6, learned from r²SCAN without spin), with D3(BJ) added. From 2 choices of reacting atoms it relaxed 124 poses with the bonds half made, tried to climb from 21 of them to saddles, and drove the bonds from 10 other starts, and found 12 paths, repeats included. 2 of the lowest paths were then tried in DFT. The record gives one that runs downhill from the gas if there is one, and otherwise the lowest, preferring those without side reactions. Each saddle has a negative curvature in DFT, and was followed down on both sides. A lower path, or another reaction altogether, may exist.", "zero_point_terms": "They are harmonic, from the vibrations of 5 atoms at and around the reacting bonds, with all the others held. Each is for r²SCAN+rVV10's own states, and needn't suit a method whose value is between others. "}, "known_errors": ["This sort of step hasn't been checked against measurements. Where 17 of our saddles' energies from the gas were set against experiments, mostly for small molecules on silicon and metals, r²SCAN+rVV10 was off by 0.38 eV on average (70% of their mean size), and too low in 16. On the same structures the error was 0.30 eV (55%) in rev-vdW-DF2, 0.28 eV (51%) in RPBE.", "In 94 random steps of this kind, a second search with two to four times the tries found a path more than 0.1 eV lower, or one with no barrier, in 6, where barriers averaged 1.0 eV. Six slower ones hadn't ended, and neither search can find a mechanism that wasn't among its routes.", "On our structures, mostly of non-metals, VASP's single points repeated 133 of r²SCAN+rVV10's barriers to 0.008 eV on average (1% of their mean size), and 159 reaction energies to 0.012 eV (1%). A finer k-mesh moved such values by under 0.01 eV on average (under 1%), and by 0.17 eV at most.", "Energies are electronic ones, extrapolated to no smearing, with no zero-point, thermal or entropy terms and no spin–orbit coupling. They hold for this slab and coverage, and the slab's size wasn't varied for this case."], "doubts": ["Some of these results are doubtful; see the notes after them."], "reacting_bonds": {"site_and_mechanism": "the group's H leaves with one of its own H atoms", "bonds_to_form": ["H146–H147"], "bonds_to_break": ["Ge145–H146", "Ge145–H147"]}, "outcome": "One saddle was found on the path.", "values": [{"quantity": "barrier", "definition": "The energy of the saddle less that of the surface before the step.", "eV": {"r²SCAN+rVV10": 1.74, "HSE06-D3(BJ)": 1.81, "rev-vdW-DF2": 1.58, "RPBE": 1.64}, "agreement": "The slab's 3 methods with dispersion span 0.23 eV, or 13% of r²SCAN+rVV10's value.", "zero_point_term_to_add_eV": {"r²SCAN+rVV10": -0.11}}, {"quantity": "reverse barrier", "definition": "The energy of the saddle less that of the path's end.", "eV": {"r²SCAN+rVV10": 0.47, "HSE06-D3(BJ)": 0.62, "rev-vdW-DF2": 0.59, "RPBE": 0.62}, "agreement": "The slab's 3 methods with dispersion span 0.15 eV, or 32% of r²SCAN+rVV10's value.", "zero_point_term_to_add_eV": {"r²SCAN+rVV10": -0.06}}, {"quantity": "reaction energy", "definition": "The energy of the products apart less that of the surface before the step. It's negative where the step releases energy. The surface after was relaxed from this path's end, and may not be in its lowest form.", "eV": {"r²SCAN+rVV10": 0.63, "HSE06-D3(BJ)": 0.67, "rev-vdW-DF2": 0.4, "RPBE": 0.36}, "agreement": "The slab's 3 methods with dispersion agree on the sign, and span 0.27 eV, or 43% of r²SCAN+rVV10's value. RPBE, without dispersion, has the same sign as r²SCAN+rVV10.", "zero_point_term_to_add_eV": {"r²SCAN+rVV10": -0.13}}, {"quantity": "reaction energy before anything leaves", "definition": "The energy of the path's end less that of the surface before the step.", "eV": {"r²SCAN+rVV10": 1.27, "HSE06-D3(BJ)": 1.19, "rev-vdW-DF2": 0.99, "RPBE": 1.02}, "agreement": "The slab's 3 methods with dispersion agree on the sign, and span 0.28 eV, or 22% of r²SCAN+rVV10's value. RPBE, without dispersion, has the same sign as r²SCAN+rVV10.", "zero_point_term_to_add_eV": {"r²SCAN+rVV10": -0.06}}, {"quantity": "desorption energy of what leaves", "definition": "The energy of the products apart less that of the path's end. It includes the surface's relaxation afterwards, and no barrier to it was searched for.", "eV": {"r²SCAN+rVV10": -0.64, "HSE06-D3(BJ)": -0.52, "rev-vdW-DF2": -0.58, "RPBE": -0.66}, "agreement": "The slab's 3 methods with dispersion agree on the sign, and span 0.12 eV, or 19% of r²SCAN+rVV10's value. RPBE, without dispersion, has the same sign as r²SCAN+rVV10.", "zero_point_term_to_add_eV": {"r²SCAN+rVV10": -0.07}}], "rate_constants": {"about": "log₁₀ of rates in s⁻¹ over one saddle at one site, by harmonic transition-state theory. Each takes its method's energies, and r²SCAN+rVV10's quantum vibrations of the atoms that the zero-point terms cover, with those under 50 cm⁻¹ raised to that. The spread is that of the methods with dispersion. It isn't the whole error, since tunnelling, other paths, anharmonic motion and the other atoms' entropy are left out. None is given where a barrier is too low for the theory, or from a molecule that the method binds by under 3kT. They haven't been checked against measurements, and aren't rates of growth or etching.", "tables": [{"of": "From the surface before the step over the saddle.", "rates": [{"celsius": 400, "log10_per_second": {"r²SCAN+rVV10": 1.1, "HSE06-D3(BJ)": 0.6, "rev-vdW-DF2": 2.3, "RPBE": 1.9}, "spread_in_decades": 1.7}, {"celsius": 600, "log10_per_second": {"r²SCAN+rVV10": 4.0, "HSE06-D3(BJ)": 3.6, "rev-vdW-DF2": 4.9, "RPBE": 4.6}, "spread_in_decades": 1.3}, {"celsius": 800, "log10_per_second": {"r²SCAN+rVV10": 5.8, "HSE06-D3(BJ)": 5.5, "rev-vdW-DF2": 6.6, "RPBE": 6.3}, "spread_in_decades": 1.1}, {"celsius": 1000, "log10_per_second": {"r²SCAN+rVV10": 7.0, "HSE06-D3(BJ)": 6.8, "rev-vdW-DF2": 7.7, "RPBE": 7.5}, "spread_in_decades": 0.9}]}]}, "notes": ["HSE06-D3(BJ)'s values are less sure, since the program warned of the surface before the step, the saddle, the path's end and the surface after the step (dispersion reference change)."], "states": {"about": "All of these are r²SCAN+rVV10's, unless a key names another method. An atom's number is its place in the cell, and a bonded neighbour is any atom within about 1.3 times the sum of the covalent radii, which at a saddle can be a mere contact. Energies count from the surface before the step, with any arriving gas far away. An imaginary wavenumber is from DFT's curvature along a direction that the optimiser's model gave, so its size is a lower limit. Stiff vibrations are the harmonic ones above 1300 cm⁻¹, of the atoms around the reacting bonds alone. Bader's charges are left out where their basins were doubtful, and on a slab with covalent bonds between like atoms, where their signs can mislead. Löwdin's are on another scale, and are too positive by the electrons that their orbitals miss, as their mean shows. Atoms' moments are Hirshfeld's. A slab's gap and edges are those of the whole thin slab at its k-points, surface states and underside included, so they aren't the material's own. Those points omit Γ, so they can overstate even the slab's gap, and serve only to compare states. Where a molecule has no bound empty level, its LUMO is a state of its box. The dipole is the whole cell's, and is positive where its positive end is on top.", "in_order": [{"state": "the surface before the step", "is": "a minimum", "energy_eV": 0.0, "lengths_Å": {"H146–H147": 2.49, "Ge145–H146": 1.54, "Ge145–H147": 1.54}, "stiff_vibrations_per_cm": [2051, 2079], "bonded_neighbours_Å": {"Ge145": "H147 1.54, H146 1.54, Si11 2.46, Si15 2.47", "H146": "Ge145 1.54", "H147": "Ge145 1.54"}, "loewdin_charges_e": {"Ge145": 0.21, "H146": -0.03, "H147": -0.02, "mean of all atoms": 0.04}, "moments_muB": {"cell": 0.0, "Si16": -0.56, "Si12": 0.56}, "gap_eV": {"r²SCAN+rVV10": 0.53, "HSE06-D3(BJ)": 0.88}, "band_edges_from_the_vacuum_eV": {"r²SCAN+rVV10": {"highest_filled": -5.13, "lowest_empty": -4.59}, "HSE06-D3(BJ)": {"highest_filled": -5.27, "lowest_empty": -4.39}}, "dipole_e_Å": -0.15}, {"state": "the path's start", "is": "a minimum", "energy_eV": 0.0, "lengths_Å": {"H146–H147": 2.49, "Ge145–H146": 1.54, "Ge145–H147": 1.54}}, {"state": "the saddle", "is": "a saddle", "energy_eV": 1.74, "lengths_Å": {"H146–H147": 1.22, "Ge145–H146": 1.73, "Ge145–H147": 1.6}, "angles_deg": {"Ge145–H146–H147": 63, "Ge145–H147–H146": 74}, "imaginary_wavenumber_per_cm": 1216, "stiff_vibrations_per_cm": [1483, 1836], "bonded_neighbours_Å": {"Ge145": "H147 1.60, H146 1.73, Si11 2.53, Si15 2.53", "H146": "Ge145 1.73", "H147": "Ge145 1.60"}, "loewdin_charges_e": {"Ge145": -0.01, "H146": 0.06, "H147": 0.09, "mean of all atoms": 0.04}, "moments_muB": {"cell": 0.0, "Si16": 0.56, "Si12": -0.56}, "gap_eV": {"r²SCAN+rVV10": 0.54, "HSE06-D3(BJ)": 0.89}, "dipole_e_Å": -0.16}, {"state": "the path's end", "is": "a minimum", "energy_eV": 1.27, "lengths_Å": {"H146–H147": 0.77, "Ge145–H146": 2.21, "Ge145–H147": 2.07}, "stiff_vibrations_per_cm": [3876], "bonded_neighbours_Å": {"Ge145": "Si11 2.58, Si15 2.58", "H146": "H147 0.77", "H147": "H146 0.77"}, "loewdin_charges_e": {"Ge145": 0.12, "H146": 0.09, "H147": 0.1, "mean of all atoms": 0.04}, "moments_muB": {"cell": 0.0, "Si16": 0.55, "Si12": -0.55}, "gap_eV": {"r²SCAN+rVV10": 0.48, "HSE06-D3(BJ)": 0.83}, "dipole_e_Å": -0.06}, {"state": "the surface after the step", "is": "a minimum", "bonded_neighbours_Å": {"Ge145": "Si11 2.44, Si15 2.46, Si27 2.52"}, "loewdin_charges_e": {"Ge145": -0.01, "mean of all atoms": 0.04}, "moments_muB": {"cell": 0.0, "Si16": 0.55, "Si12": -0.55}, "gap_eV": {"r²SCAN+rVV10": 0.55, "HSE06-D3(BJ)": 0.9}, "band_edges_from_the_vacuum_eV": {"r²SCAN+rVV10": {"highest_filled": -5.19, "lowest_empty": -4.63}, "HSE06-D3(BJ)": {"highest_filled": -5.32, "lowest_empty": -4.42}}, "dipole_e_Å": -0.21, "other_bonds_since_the_reactants": "Si27–Ge145 formed"}, {"state": "the leaving gas", "is": "a molecule of H₂", "lengths_Å": {"H146–H147": 0.74}, "stiff_vibrations_per_cm": [4430], "bonded_neighbours_Å": {"H146": "H147 0.74", "H147": "H146 0.74"}, "loewdin_charges_e": {"H146": 0.04, "H147": 0.04, "mean of all atoms": 0.04}, "homo_lumo_gap_eV": {"r²SCAN+rVV10": 10.91, "HSE06-D3(BJ)": 11.48}}]}, "structures": {"about": "Positions in Å of the reacting groups and the atoms that hold them, with the vacuum along +z. The slab is periodic in its plane, so two bonded atoms may be printed a cell apart. The minima and saddles are r²SCAN+rVV10's.", "the path's start": "Si11 8.42 7.92 14.98; Si15 8.36 11.34 14.97; Ge145 7.67 9.62 16.60; H146 6.13 9.60 16.61; H147 8.18 9.62 18.05", "the saddle": "Si11 8.39 7.91 14.97; Si15 8.33 11.36 14.96; Ge145 7.90 9.63 16.76; H146 6.32 9.65 16.07; H147 6.39 9.61 17.29", "the path's end": "Si11 8.39 7.92 15.00; Si15 8.34 11.34 14.99; Ge145 7.99 9.63 16.89; H146 5.93 9.69 16.09; H147 5.92 9.58 16.86"}, "notes_on_the_results": {"doubts": ["A further relaxation, which began with an unpaired electron on each lone dangling bond, lowered the surface before the step by 0.30 eV in r²SCAN+rVV10, and the values use that form. The way to it wasn't calculated, and any other state with two such bonds may be too high by about as much.", "The products apart lie below the path's end, so the surface or the molecule has rearranged, and the desorption energy is no plain binding energy."]}, "run_times": ["relaxations with the learned potential PET-MAD and D3(BJ) (147 atoms): 66 s on 8 vCPUs (AMD EPYC).", "r²SCAN+rVV10 relaxation in our DFT code, with the learned potential PET-MAD choosing the steps, 9 runs (145 to 149 atoms): 113 to 937 s each on 16 vCPUs (AMD EPYC, Intel Xeon).", "r²SCAN+rVV10 single point in our DFT code, with a search for lower electronic states, 11 runs (145 to 147 atoms): 298 to 777 s each on 16 vCPUs (AMD EPYC, Intel Xeon).", "search for the step's paths with the learned potential PET-MAD and D3(BJ) (147 atoms): 1,863 s on 16 vCPUs (AMD EPYC).", "r²SCAN+rVV10 search for saddles and their ends in our DFT code, with the learned potential PET-MAD choosing the steps (147 atoms): 2,353 s on 16 vCPUs (AMD EPYC).", "r²SCAN+rVV10 relaxation of a molecule in our DFT code, with the learned potential PET-MAD choosing the steps (2 atoms): 23 s on 8 vCPUs (AMD EPYC).", "r²SCAN+rVV10 single point of a molecule in our DFT code, with a search for lower electronic states (2 atoms): 24 s on 8 vCPUs (AMD EPYC).", "rev-vdW-DF2 single point of a molecule in our DFT code, with a search for lower electronic states (2 atoms): 19 s on 8 vCPUs (AMD EPYC).", "RPBE single point of a molecule in our DFT code, with a search for lower electronic states (2 atoms): 8 s on 8 vCPUs (AMD EPYC).", "HSE06-D3(BJ) single point of a molecule in our DFT code, with a search for lower electronic states (2 atoms): 14 s on 8 vCPUs (AMD EPYC).", "rev-vdW-DF2 single point in our DFT code, with a search for lower electronic states (147 atoms): 161 s on 16 vCPUs (AMD EPYC).", "RPBE single point in our DFT code, with a search for lower electronic states (147 atoms): 307 s on 16 vCPUs (Intel Xeon).", "HSE06-D3(BJ) single point in our DFT code, with a search for lower electronic states (147 atoms): 522 s on 16 vCPUs (AMD EPYC).", "rev-vdW-DF2 single points on 3 structures in our DFT code, with a search for lower electronic states (147 atoms): 354 s on 16 vCPUs (AMD EPYC).", "RPBE single points on 3 structures in our DFT code, with a search for lower electronic states (147 atoms): 275 s on 16 vCPUs (AMD EPYC).", "HSE06-D3(BJ) single points on 3 structures in our DFT code, with a search for lower electronic states (147 atoms): 5,075 s on 16 vCPUs (Intel Xeon).", "r²SCAN+rVV10 force constants by finite differences in our DFT code, 4 runs (145 to 147 atoms): 962 to 1,694 s each on 16 vCPUs (AMD EPYC).", "r²SCAN+rVV10 force constants by finite differences in our DFT code (2 atoms): 38 s on 8 vCPUs (AMD EPYC)."]}